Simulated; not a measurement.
{"formula": "ThMnPN", "space_group": "P4/nmm", "property": "refractive index and optical absorption", "method": {"name": "r²SCAN by independent particles, moved to HSE06's gap, without excitons, local fields, phonons or spin–orbit coupling", "program": "dft", "known_error": "We have no test on magnets, and in our tests on 54 other crystals with direct gaps over 1.2 eV, it missed the refractive index measured below the gap by 3% on average."}, "notes": ["In a magnet one shift for all transitions is crude, and those within an ion's own shell, which colour many such crystals, are missing.", "The onsets share the error of HSE06's gap. In our tests on 44 magnetic insulators of 3d metals, HSE06 missed the measured gap, mostly an edge of absorption, by 0.7 eV on average, and was usually too wide.", "The remaining notes are on the crystal's structure and ground state.", "r²SCAN can choose the wrong magnetic order, or give one to a crystal that really has none."], "caution": "The crystal's structure or ground state is in some doubt; see the notes after the results.", "structure": {"origin_choice": 2, "cell": {"a": 4.047, "c": 8.803}, "sites": [["Th", "2c", 0.25, 0.25, 0.3679], ["Mn", "2a", 0.75, 0.25, 0], ["P", "2c", 0.25, 0.25, 0.8447], ["N", "2b", 0.75, 0.25, 0.5]], "relaxed_in": "r²SCAN", "starting_structure": "a calculated one from the Open Quantum Materials Database"}, "values": {"refractive_index_at_long_wavelengths": 3.18, "electronic_permittivity": 10.1, "refractive_index_at_589_nm": 3.83, "refractive_index_at_589_nm_by_polarisation": {"across c": 4.01, "along c": 3.44}, "birefringence_at_long_wavelengths": 0.296, "birefringence_at_589_nm": 0.572, "abbe_number": null, "onset_of_direct_absorption_at_1_per_μm_eV": 1.76, "onset_above_band_gap_eV": 0.23, "onset_of_direct_absorption_at_10_per_μm_eV": 2.29, "direct_absorption_at_589_nm_per_μm": 8.0, "efficiency_of_an_ideal_solar_cell_0.5_μm_thick_by_direct_absorption_percent": 23.7}, "ground_state": {"method": "r²SCAN", "program": "dft", "energy_above_hull_meV_per_atom": 0, "magnetic_order": "antiferromagnetic"}, "notes_on_the_results": {"notes": ["Every transition is moved up by 0.65 eV, which makes the least direct gap 1.68 eV, as in HSE06. The band gap in HSE06 is 1.52 eV, and without phonons nothing is absorbed between the two.", "The transition across r²SCAN's least direct gap, at Γ, is weak: its Kane energy 2|p|²/m is 0.10 eV, as a mean over polarisations (0.14 across c and 0.00 along c). That is summed over the 2 transitions within about 0.03 eV of the lowest. The first transition at that point whose mean Kane energy is 1 eV or more lies 0.38 eV higher.", "The polarisations' onsets lie close together: their spread, from where one reaches 1 per μm to where all do, is 0.06 eV.", "Up to 9 eV, the mean ε₂, smoothed by 0.1 eV, has peaks of 9.3 at 2.6 eV, 10 at 3.4 eV and 12 at 5.4 eV.", "Light of 589 nm lies above the direct gap, so the index there is the real part of a complex one, which we haven't tested and which can change fast with the wavelength. The mean index doesn't rise from 656 nm to 486, where it is 3.73 and 3.60, so it has no Abbe number.", "Sunlight (AM1.5G) offers 28.3 mA/cm² above the band gap of 1.52 eV, of which a film 500 nm thick on a mirror, with no reflection at its front, absorbs 21.2 by direct transitions. With only the radiative loss of a perfect absorber with that gap, a film's efficiency would be 23.7%.", "The remaining notes are on the crystal's structure and ground state.", "Without a U, the gap in r²SCAN of a compound with moments on an open d shell can be several times too narrow."]}, "run_times": {"this_property": ["HSE06 single point with band energies (8 atoms, 75 k-points, bands at 5 k-points, spin-polarised): 32 s on 16 vCPUs (Intel Xeon).", "r²SCAN single point with independent-particle optics (8 atoms, 294 k-points, 147-point k-mesh for the optics, 101 bands, k·p interpolation between the k-points, spin-polarised): 2.0 min on 4 vCPUs (Intel Xeon).", "r²SCAN single point with independent-particle optics (8 atoms, 294 k-points, 1 k-point for the optics, 46 empty bands, spin-polarised): 86 s on 4 vCPUs (Intel Xeon).", "Together these used 22 vCPU-minutes."]}}